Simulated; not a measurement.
{"formula": "AgCuRhO4", "space_group": "Imma", "property": "magnetic ground state among collinear orders", "method": {"name": "r²SCAN", "program": "dft", "known_error": "On oxides and halides that come out as metals without a U in our tests, it told rightly whether a magnet has a net moment or is an antiferromagnet in 25 of 44, and gave moments to 32 of 38 that have no magnetic order. Its competing phases and elements may have used any of our builds. Put on one zero, their energies agreed within 0.13 meV per atom in nine of ten, but about one magnetic run in fifty ended in another state."}, "notes": ["The moments are spins alone, and a site's is that within a sphere whose radius is about 0.4 of its atom's shortest bond. That holds only a third to three quarters of a 4d or 5d ion's spin.", "A label such as O2 counts that element's sites, in the structure's order.", "r²SCAN binds monovalent Cu in oxides too weakly against divalent Cu and the metal, by about 0.1 eV for each Cu atom in our test against measurement. So it makes Cu₂O unstable against CuO and Cu, though the real one is stable.", "Without a U, r²SCAN can turn an insulating oxide or halide with moments into a metal.", "r²SCAN can give a metal moments that are too large, or that the real one lacks, and can choose the wrong order."], "caution": "Some of these results are doubtful; see the notes after them.", "structure": {"cell": {"a": 5.61, "b": 6.13, "c": 9.664}, "sites": [["Ag", "4e", 0, 0.25, 0.6668], ["Cu", "4c", 0.25, 0.25, 0.25], ["Rh", "4a", 0, 0, 0], ["O", "8h", 0, 0.0498, 0.2063], ["O", "8i", 0.2219, 0.25, 0.9905]], "relaxed_in": "r²SCAN", "starting_structure": "a calculated one from the Alexandria database"}, "values": {"magnetic_order": "ferromagnetic", "kind_of_order_is_decided_in_this_method": true, "net_moment_μB_per_formula_unit": 0.99, "magnetisation_T": 0.14, "site_moments_μB": {"Ag": 0.12, "Cu": -0.2, "Rh": 0.48, "O2": 0.23}, "spin_polarisation_at_fermi_level_percent": -72, "list_of_orders": [{"order": "parallel spins", "energy_meV_per_magnetic_atom": 0}, {"order": "spins opposed in all of the Rh–Rh pairs at 5.59 Å and none at 6.13 Å (no moment on Cu)", "energy_meV_per_magnetic_atom": 8.9}, {"order": "spins opposed in all of the Rh–Rh pairs at 6.13 Å (0.1 μB on Cu and 0.4 μB on only half of the Rh)", "energy_meV_per_magnetic_atom": 10.4}]}, "ground_state": {"method": "r²SCAN", "program": "dft", "energy_above_hull_meV_per_atom": 77}, "notes_on_the_results": {"notes": ["By their coarse meshes of k-points, the list's energies can be several meV off.", "The polarisation is averaged over about 0.1 eV, and is negative since it favours the minority spin.", "This is the lowest state found from 14 collinear starts. The list's distances and energies, per Rh, are from rougher runs with fewer k-points, on the structure relaxed from parallel spins. With the two compared states relaxed and with the full k-points, the best other state (spins opposed in all of the Rh–Rh pairs at 6.13 Å) lies 6.2 meV per Rh higher. The list leaves out further states, from +14.8 up.", "The majority spin has a gap of 0.38 eV, with the Fermi level within 0.05 eV of its lower edge.", "The ground state leaves out spin–orbit coupling, which is strong on Rh, and can change or remove the moments, and with them the order and any gap."]}}